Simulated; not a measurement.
{"formula": "PbTa3S6", "space_group": "P6_3/mcm", "property": "relaxed structure and formation energy", "method": {"name": "r²SCAN", "program": "dft", "known_error": "On compounds other than oxides and halides in our tests, it missed measured formation enthalpies by 0.06 eV per atom and volumes by 1.6% on average. Its competing phases and elements may have used any of our builds. Put on one zero, their energies agreed within 0.13 meV per atom in nine of ten, but about one magnetic run in fifty ended in another state."}, "notes": ["A learned potential took the relaxation's first steps, and DFT finished it. No distortion of lower symmetry was looked for, except any that an order of spins or orbitals brings, so the crystal may be unstable against one.", "The values with spin–orbit coupling rest on a further run, with no atom moved. All the others leave it out. In our tests on four compounds of Pb, formation energies lay 0.12 eV per atom below measured enthalpies on average without the coupling, and 0.03 below with it.", "The hull is built from a list of measured and predicted phases of these elements, in the same method. Most of those were relaxed by a learned potential and then loosely by DFT, which in a few left the potential's cell as it was.", "In our tests the cohesive energies of 22 transition metals missed by 0.4 eV per atom on average, and a compound carries its elements' errors in proportion.", "Without spin–orbit coupling, which lowers free atoms of Tl, Pb, Bi and Po, the cohesive energy is too high.", "The states at the Fermi level are averaged over about 0.1 eV.", "A label such as Ta1 counts that element's sites, in the structure's order.", "The formation energy is relative to fcc Pb, bcc Ta and orthorhombic S₈.", "Our list of phases has no other structure of this formula, so none was compared."], "structure": {"cell": {"a": 5.805, "c": 14.949}, "sites": [["Pb", "2b", 0, 0, 0], ["Ta", "2a", 0, 0, 0.25], ["Ta", "4c", "1/3", "2/3", 0.25], ["S", "12k", 0.3361, 0, 0.1466]], "relaxed_in": "r²SCAN", "before_relaxation": {"source": "a calculated one from the Materials Project", "space_group": "P6_3/mcm", "cell": {"a": 5.813, "c": 14.926}, "sites": [["Pb", "2b", 0, 0, 0], ["Ta", "2a", 0, 0, 0.25], ["Ta", "4c", "1/3", "2/3", 0.25], ["S", "12k", 0.3363, 0, 0.1465]]}}, "values": {"formation_energy_eV_per_atom": -1.19, "energy_above_hull_meV_per_atom": 0, "cohesive_energy_eV_per_atom": 5.63, "band_gap_eV": 0.0, "states_at_fermi_level_per_eV_per_atom": 0.26, "unenhanced_sommerfeld_coefficient_mJ_per_K2_per_mol_of_atoms": 0.62, "density_g_per_cm3": 7.17, "volume_Å3_per_atom": 21.81, "magnetic_order": "none", "formation_energy_with_spin_orbit_eV_per_atom": -1.161, "band_gap_with_spin_orbit_eV": 0.0, "states_at_fermi_level_with_spin_orbit_per_eV_per_atom": 0.27, "dimensions_of_bonding": 3, "is_polar": false, "nearest_neighbours_Å": {"Ta–S": 2.47, "Pb–S": 2.93}, "neighbours": {"Pb": "6 S at 2.93 Å", "Ta1": "6 S at 2.49 Å and 6 Ta at 3.35 Å [TaS₆ trigonal prism]", "Ta2": "6 S at 2.47 Å and 6 Ta at 3.35 Å [TaS₆ trigonal prism]", "S": "3 Ta (2 at 2.47 and 1 at 2.49 Å) and 1 Pb at 2.93 Å"}, "shortest_distances_of_other_pairs_Å": {"Pb–Ta": 3.74}, "lowest_mixture_of_other_formulas": [{"formula": "Ta27S50", "space_group": "P1", "share_of_atoms": 0.67, "formation_energy_eV_per_atom": -1.228, "structure_is_from": "the Materials Project"}, {"formula": "PbTaS2", "space_group": "P6_3/mmc", "share_of_atoms": 0.261, "formation_energy_eV_per_atom": -1.01, "structure_is_from": "the Materials Project"}, {"formula": "PbS", "space_group": "Fm-3m", "share_of_atoms": 0.07, "formation_energy_eV_per_atom": -0.666, "structure_is_from": "the Materials Project"}], "energy_above_that_mixture_meV_per_atom": -58}, "measured": ["The measured superconducting critical temperature is about 2.8 K, by electrical resistivity, on a single crystal (Yang et al., arXiv:2105.07757, 2021)."], "notes_on_the_results": {"notes": ["Through its 6 S, Pb shares faces with 2 Ta, and corners with 12 Ta. Through its 6 S, Ta1 shares faces with 2 Pb, and edges with 6 Ta. Through its 6 S, Ta2 shares edges with 6 Ta, and corners with 6 Pb.", "The relaxed crystal is itself among the listed phases, one from the Materials Project, and the Materials Project or the COD lists a sample in its space group.", "No lower state came from starting with parallel spins.", "Its electrons could fill whole bands, but these overlap the next by at least 1.51 eV."]}, "run_times": {"relaxation_and_ground_state": ["r²SCAN single point, 5 runs (20 atoms): from 11 s (108 k-points, light settings) to 32 s (324 k-points) on 4 vCPUs (Intel Xeon), summing to 1.7 min.", "r²SCAN relaxation (20 atoms, 147 k-points, 4 steps): 16 s on 4 vCPUs (Intel Xeon 6975P-C).", "r²SCAN single point with band energies (20 atoms, 147 k-points, bands at 71 k-points): 25 s on 4 vCPUs (Intel Xeon 6975P-C).", "r²SCAN single point with density of states (20 atoms, 50 k-points, 400-point k-mesh for the density of states): 28 s on 4 vCPUs (Intel Xeon 6975P-C).", "r²SCAN+SOC single point with density of states (20 atoms, 50 k-points, 400-point k-mesh for the density of states): 76 s on 4 vCPUs (Intel Xeon Platinum 8488C).", "Together these used 16 vCPU-minutes."]}}